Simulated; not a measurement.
{"formula": "YAlSe3", "space_group": "Ama2", "property": "infrared spectrum", "method": {"name": "r²SCAN+rVV10, from the harmonic vibrations at Γ and the Born charges, with the response to a field in r²SCAN", "program": "dft", "known_error": "In our tests of r²SCAN on 200 measured infrared and Raman lines of 41 crystals, half of the frequencies were within 1.6% and nine in ten within 7%, soft ones worst, but no intensity was compared with a measurement."}, "notes": ["By symmetry, the optical modes are 5A2, seen in Raman spectra alone; and 9A1 + 4B1 + 9B2, seen in both Raman and infrared spectra.", "Only a few kinds of bond are examined in naming a mode's motion, so it may also stretch others.", "The lines are at their harmonic, transverse frequencies. Stability away from Γ wasn't calculated. Intensities are areas, averaged over directions and for a mole of the formula as it's written. A relative one has the largest as 100, and is null where symmetry forbids the line. Brackets give the direction of the field that is absorbed. Only the main shares of the kinetic energy are given.", "The remaining notes are on the crystal's structure and ground state.", "The gap in r²SCAN+rVV10 is typically 20 to 30% too narrow, by our tests."], "caution": "Some of these results are doubtful; see the notes after them.", "structure": {"cell": {"a": 4.005, "b": 21.856, "c": 6.589}, "sites": [["Y", "4b", 0.25, 0.1692, 0], ["Al", "4b", 0.25, 0.3805, 0.0677], ["Se", "4b", 0.25, 0.0718, 0.7078], ["Se", "4b", 0.25, 0.2807, 0.2311], ["Se", "4b", 0.25, 0.3914, 0.7138]], "relaxed_in": "r²SCAN+rVV10", "starting_structure": "a calculated one from the Alexandria database"}, "values": {"infrared_active_lines": 22, "strongest_line_cm-1": 395, "its_intensity_km_per_mol": 380, "total_intensity_km_per_mol": 1602, "highest_polar_longitudinal_frequency_cm-1": 429, "lines": [{"frequency_cm-1": 31, "symmetry": "A2", "relative_intensity": null, "raman_active": true, "kinetic_energy": "Se 64%, Y 30%"}, {"frequency_cm-1": 44, "symmetry": "B2 (∥ b)", "relative_intensity": 0, "raman_active": true, "kinetic_energy": "Se 73%, Y 16%"}, {"frequency_cm-1": 70, "symmetry": "A1 (∥ c)", "relative_intensity": 0, "raman_active": true, "kinetic_energy": "Se 84%"}, {"frequency_cm-1": 74, "symmetry": "A1 (∥ c)", "relative_intensity": 0, "raman_active": true, "kinetic_energy": "Se 83%, Al 15%"}, {"frequency_cm-1": 78, "symmetry": "B2 (∥ b)", "relative_intensity": 0, "raman_active": true, "kinetic_energy": "Se 80%"}, {"frequency_cm-1": 90, "symmetry": "B1 (∥ a)", "relative_intensity": 0, "raman_active": true, "kinetic_energy": "Se 67%, Y 16%, Al 16%"}, {"frequency_cm-1": 92, "symmetry": "A2", "relative_intensity": null, "raman_active": true, "kinetic_energy": "Se 69%, Al 19%"}, {"frequency_cm-1": 103, "symmetry": "B2 (∥ b)", "relative_intensity": 1, "raman_active": true, "kinetic_energy": "Se 81%, Y 17%"}, {"frequency_cm-1": 106, "symmetry": "A1 (∥ c)", "relative_intensity": 3, "raman_active": true, "kinetic_energy": "Y 54%, Se 44%"}, {"frequency_cm-1": 121, "symmetry": "B1 (∥ a)", "relative_intensity": 5, "raman_active": true, "kinetic_energy": "Se 96%"}, {"frequency_cm-1": 123, "symmetry": "A2", "relative_intensity": null, "raman_active": true, "kinetic_energy": "Se 98%"}, {"frequency_cm-1": 142, "symmetry": "A1 (∥ c)", "relative_intensity": 6, "raman_active": true, "kinetic_energy": "Se 82%"}, {"frequency_cm-1": 166, "symmetry": "A1 (∥ c)", "relative_intensity": 30, "raman_active": true, "kinetic_energy": "Se 68%, Y 30%"}, {"frequency_cm-1": 169, "symmetry": "B1 (∥ a)", "relative_intensity": 72, "raman_active": true, "kinetic_energy": "Y 55%, Se 45%"}, {"frequency_cm-1": 170, "symmetry": "A2", "relative_intensity": null, "raman_active": true, "kinetic_energy": "Y 56%, Se 44%"}, {"frequency_cm-1": 172, "symmetry": "B2 (∥ b)", "relative_intensity": 0, "raman_active": true, "kinetic_energy": "Se 75%, Y 25%"}, {"frequency_cm-1": 176, "symmetry": "B2 (∥ b)", "relative_intensity": 5, "raman_active": true, "kinetic_energy": "Se 54%, Y 45%"}, {"frequency_cm-1": 194, "symmetry": "B2 (∥ b)", "relative_intensity": 4, "raman_active": true, "kinetic_energy": "Se 74%, Y 20%"}, {"frequency_cm-1": 198, "symmetry": "A1 (∥ c)", "relative_intensity": 31, "raman_active": true, "kinetic_energy": "Se 75%, Y 24%"}, {"frequency_cm-1": 223, "symmetry": "A1 (∥ c)", "relative_intensity": 19, "raman_active": true, "kinetic_energy": "Se 62%, Y 36%"}, {"frequency_cm-1": 223, "symmetry": "B2 (∥ b)", "relative_intensity": 8, "raman_active": true, "kinetic_energy": "Se 60%, Y 37%"}, {"frequency_cm-1": 294, "symmetry": "B1 (∥ a)", "relative_intensity": 94, "raman_active": true, "kinetic_energy": "Al 76%, Se 24%", "motion": "stretches Al–Se"}, {"frequency_cm-1": 295, "symmetry": "A2", "relative_intensity": null, "raman_active": true, "kinetic_energy": "Al 75%, Se 25%", "motion": "stretches Al–Se"}, {"frequency_cm-1": 325, "symmetry": "B2 (∥ b)", "relative_intensity": 41, "raman_active": true, "kinetic_energy": "Al 76%, Se 22%", "motion": "stretches Al–Se"}, {"frequency_cm-1": 340, "symmetry": "A1 (∥ c)", "relative_intensity": 0, "raman_active": true, "kinetic_energy": "Al 76%, Se 20%", "motion": "stretches Al–Se"}, {"frequency_cm-1": 395, "symmetry": "A1 (∥ c)", "relative_intensity": 100, "raman_active": true, "kinetic_energy": "Al 86%", "motion": "stretches Al–Se"}, {"frequency_cm-1": 399, "symmetry": "B2 (∥ b)", "relative_intensity": 0, "raman_active": true, "kinetic_energy": "Al 85%", "motion": "stretches Al–Se"}]}, "ground_state": {"method": "r²SCAN+rVV10", "program": "dft", "energy_above_hull_meV_per_atom": 35, "magnetic_order": "none"}, "notes_on_the_results": {"notes": ["The second strongest line, at 294 cm⁻¹, is 94% as strong as the strongest, so a small error could make them change places.", "The Born charges, as means over directions and each element's atoms, are 3.45 for Y, 2.44 for Al and −1.96 for Se. A line's dipole needn't follow from the mean Born charges, since their principal values run from 2.36 to 4.01 for Y, from 1.49 to 3.05 for Al and from −3.09 to −0.74 for Se.", "In this method a strain lowers the structure's energy, so it is mechanically unstable, and these values are for it undistorted.", "The remaining notes are on the crystal's structure and ground state.", "Another structure of this formula, one from Alexandria in space group Pm, lies 10 meV per atom below the crystal."]}, "run_times": {"this_property": ["r²SCAN+rVV10 finite-difference Γ-point phonons with their ground state (10 atoms, 60 k-points): 1.8 min on 16 vCPUs (Intel Xeon).", "r²SCAN DFPT permittivity and Born charges with their ground state (10 atoms, 60 k-points, further k-points of its own for the field's response): 36 s on 16 vCPUs (Intel Xeon).", "Together these used 38 vCPU-minutes."]}}